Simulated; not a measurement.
{"formula": "Li5La5Si4N12", "space_group": "P-4b2", "property": "elastic stiffness", "method": {"name": "r²SCAN, from the stresses under strains of about 1% with the atoms relaxed, at 0 K", "program": "dft", "known_error": "In our tests of r²SCAN on semiconductors and insulators without moments, the bulk modulus was typically 6% from the measured one (167 crystals), and the shear modulus 4%, mostly too high (57)."}, "notes": ["The constants are the independent ones, in Voigt's notation, with x along a and y in the plane of a and b.", "The first three moduli are a polycrystal's, as Hill's means of Reuss's and Voigt's bounds, and they give the sound speeds and the Debye temperature. The hydrostatic bulk modulus is a single crystal's, in the limit of zero pressure. The minimum conductivity is Cahill's estimate of what vibrations alone would carry in the same solid fully disordered, at high temperature, and isn't the crystal's.", "An elastically stable crystal can still have unstable vibrations.", "The remaining notes are on the crystal's structure and ground state.", "The gap in r²SCAN is typically 20 to 30% too narrow, by our tests."], "structure": {"cell": {"a": 11.043, "c": 5.586}, "sites": [["Li", "2c", 0, 0.5, 0], ["Li", "8i", 0.1153, 0.293, 0.1443], ["La", "2d", 0, 0.5, 0.5], ["La", "8i", 0.1178, 0.8773, 0.2672], ["Si", "8i", 0.1105, 0.7323, 0.7628], ["N", "4g", 0.2128, 0.7128, 0], ["N", "4h", 0.1722, 0.6722, 0.5], ["N", "8i", 0.0301, 0.3325, 0.8051], ["N", "8i", 0.1062, 0.8909, 0.734]], "relaxed_in": "r²SCAN", "starting_structure": "a calculated one from the Materials Project"}, "values": {"bulk_modulus_GPa": 137, "shear_modulus_GPa": 77.0, "young_modulus_GPa": 195, "poisson_ratio": 0.26, "elastically_stable": true, "elastic_constants_GPa": {"C11": 232, "C12": 101, "C13": 83.3, "C33": 238, "C44": 79.1, "C66": 83.0}, "density_g_per_cm3": 4.92, "hydrostatic_bulk_modulus_GPa": 137, "bulk_modulus_bounds_GPa": [137, 138], "shear_modulus_bounds_GPa": [76.7, 77.2], "universal_anisotropy_index": 0.03, "bulk_over_shear_modulus": 1.79, "young_moduli_along_x_y_z_GPa": [178, 178, 197], "linear_compressibilities_along_x_y_z_per_TPa": [2.37, 2.37, 2.54], "longitudinal_sound_speed_km_per_s": 6.98, "transverse_sound_speed_km_per_s": 3.95, "mean_sound_speed_km_per_s": 4.4, "debye_temperature_K": 555, "minimum_lattice_thermal_conductivity_W_per_m_K": 1.5}, "ground_state": {"method": "r²SCAN", "program": "dft", "energy_above_hull_meV_per_atom": 0, "magnetic_order": "none"}, "run_times": {"this_property": ["r²SCAN relaxation in a fixed cell for the elastic constants, 5 runs (52 atoms, 32 k-points): from 21 s (3 steps) to 63 s (6 steps) on 16 vCPUs (AMD EPYC), summing to 3.8 min."]}}